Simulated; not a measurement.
{"formula": "Y2Hf2O7", "space_group": "Fd-3m", "property": "surface energy and band edges", "of": {"face": "(1 1 1)", "terminations": ["half a plane of O, with O at 0.22 Å beneath it as cut", "half a plane of O, with 3 O at 1.51 Å and YHf3 at 2.04 Å beneath it as cut"]}, "method": {"name": "r²SCAN on a slab", "program": "dft"}, "notes": ["The cut leaves half of one plane on each side, and a face that ends in a whole plane can have very different values.", "The cut breaks 14.8 Y–O (2.26 to 2.51 Å) and 6.3 Hf–O (2.07 Å) bonds per nm², for the two new faces together.", "The slab's two sides differ, so its energy and stress are their means, and any pair of numbers is in the order of the terminations.", "The slab is bare and stoichiometric. A learned potential (PET-OMat) chose its cut.", "The values leave out spin–orbit coupling.", "The remaining notes are on the crystal's structure and ground state.", "The gap in r²SCAN is typically 20 to 30% too narrow, by our tests."], "caution": "Some of these results are doubtful; see the notes after them.", "structure": {"origin_choice": 2, "cell": {"a": 10.457}, "sites": [["Y", "16c", 0, 0, 0], ["Hf", "16d", 0.5, 0.5, 0.5], ["O", "8a", 0.125, 0.125, 0.125], ["O", "48f", 0.4117, 0.125, 0.125]], "relaxed_in": "r²SCAN", "starting_structure": "a calculated one from the Materials Project", "slab": {"atoms": 132, "thickness_A": 18.1, "surface_cell": {"a": 7.39, "b": 12.81, "gamma": 90.0}}}, "values": {"mean_surface_energy_J_per_m2": null, "ionisation_energy_eV": null, "electron_affinity_eV": null}, "ground_state": {"method": "r²SCAN", "program": "dft", "energy_above_hull_meV_per_atom": 34, "magnetic_order": "none"}, "notes_on_the_results": {"notes": ["As cut, the slab has an electric field inside, from a polar cut or from charge that passes between its sides, and it wasn't relaxed. Another termination of this face needn't have one. Such a field tilts a slab's levels, and makes its energy depend on its thickness. So its figures are unreliable, and none is given as a value."], "on_the_method": {"known_error": "None applies, since it gives no value."}}, "run_times": {"this_property": ["The learned potential PET-OMat, first guess at the structure, which DFT may not use (22 atoms): 13 s on 4 vCPUs (AMD EPYC).", "The learned potential PET-OMat, screening and relaxations of candidate slabs, 6 runs: from 1.8 min (at most 128 atoms, 1 face) to 8.0 min (at most 128 atoms, 7 faces) on 16 vCPUs (AMD EPYC), summing to 24 min.", "r²SCAN relaxation in a fixed cell (66 atoms, 6 k-points, cell with vacuum, 8 steps): 5.4 min on 4 vCPUs (Intel Xeon 6975P-C).", "r²SCAN relaxation in a fixed cell (110 atoms, 6 k-points, cell with vacuum, 9 steps): 9 s on one H100 GPU.", "r²SCAN single point, 5 runs: from 18 s (22 atoms, 42 k-points) to 2.4 min (110 atoms, 6 k-points, cell with vacuum) on 4 vCPUs, summing to 5.5 min.", "r²SCAN single point, 5 runs: from 69 s (22 atoms, 896 k-points) to 15 min (132 atoms, 40 k-points, cell with vacuum) on 16 vCPUs (AMD EPYC), summing to 25 min.", "r²SCAN single point (176 atoms, 32 k-points, cell with vacuum): 27 s on one H100 GPU.", "r²SCAN single point with band energies, 3 runs (6 k-points, cell with vacuum): from 2.8 min (110 atoms, bands at 14 k-points) to 11 min (176 atoms, bands at 10 k-points) on 16 vCPUs (Intel Xeon), summing to 24 min.", "r²SCAN single point with band energies (22 atoms, 16 k-points, bands at 1 k-point): 11 s on 4 vCPUs (Intel Xeon).", "HSE06 single point (22 atoms, 16 k-points): 31 s on 16 vCPUs (Intel Xeon).", "r²SCAN single point, 4 runs: from 18 s (22 atoms, 36 k-points) to 73 s (66 atoms, 4 k-points, cell with vacuum) on 4 vCPUs (Intel Xeon), summing to 2.9 min.", "r²SCAN single point, 15 runs: from 16 s (66 atoms, 9 k-points, cell with vacuum) to 15 min (176 atoms, 24 k-points, cell with vacuum) on 16 vCPUs, summing to 50 min.", "r²SCAN single point (176 atoms, 30 k-points, cell with vacuum): 12 min on 32 vCPUs (Intel Xeon).", "HSE06 single point, 2 runs (cell with vacuum): 1.7 min (110 atoms, 2 k-points) and 2.6 min (66 atoms, 4 k-points) on 16 vCPUs.", "r²SCAN relaxation in a fixed cell, 4 runs (3 k-points, cell with vacuum): from 1.9 min (110 atoms, 6 steps) to 3.8 min (176 atoms, 7 steps) on 16 vCPUs, summing to 11 min.", "r²SCAN single point with band energies (22 atoms, 3×3×3 k-mesh, bands at 1 k-point): 7 s on 4 vCPUs (Intel Xeon 6975P-C).", "Together these used 45 vCPU-hours and 35 s of an H100.", "These runs were for 8 cuts of its faces together."]}}